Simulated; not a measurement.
{"material": "amorphous Si₉₂Sr₈ oxide", "nominal_atomic_percent": {"O": 65.75, "Si": 31.51, "Sr": 2.74}, "how_its_cells_were_made": "The learned potential PET-MAD-S 1.6 cooled 6 melts of about 100 atoms (starting temperature 4100 to 4500 K) at 90 to 99 K/ps, with its pressure corrected to DFT's, to 45% of their starting temperature, and then to 300 K in a few ps. VASP, in r²SCAN+rVV10 without spin, then relaxed each glass's atoms and volume at 0 K. Springs kept the hot anions from pairing. So fast a quench leaves more disorder than a real glass has, and the composition may really crystallise or unmix.", "cell": "Number 4 of 6. One cell's values scatter about the glass's.", "atoms_in_the_cell": {"O": 65, "Si": 31, "Sr": 3}, "structure": {"method": "A learned potential's quench, last relaxed in r²SCAN+rVV10 by our DFT code.", "cubic_cell_side_angstrom": 11.334, "positions_angstrom": {"O": [[4.73, 0.21, 6.76], [1.29, 4.54, 0.54], [6.4, 10.67, 1.78], [4.55, 2.75, 9.3], [9.52, 5.11, 3.84], [2.8, 5.9, 8.35], [0.33, 6.96, 1.39], [4.37, 7.48, 9.73], [4.93, 6.0, 0.52], [10.75, 3.68, 2.1], [9.33, 5.04, 8.81], [7.11, 8.82, 3.57], [11.01, 7.01, 7.87], [2.41, 7.37, 3.53], [7.12, 6.45, 1.83], [4.26, 8.31, 5.07], [1.33, 10.52, 10.57], [7.69, 3.96, 5.43], [3.12, 1.14, 10.77], [2.03, 2.74, 5.52], [2.17, 6.76, 10.81], [8.72, 1.93, 6.95], [2.34, 10.46, 6.27], [6.67, 3.32, 7.77], [4.26, 4.22, 7.21], [0.88, 5.1, 3.84], [6.9, 7.16, 10.63], [6.36, 1.83, 5.58], [5.6, 5.17, 9.39], [0.24, 0.77, 6.13], [5.53, 1.7, 2.33], [6.69, 8.52, 6.18], [8.03, 1.38, 1.31], [3.37, 3.16, 3.05], [1.89, 8.28, 8.67], [0.14, 4.35, 7.51], [4.38, 9.12, 7.48], [7.54, 6.51, 4.75], [4.81, 6.57, 3.14], [10.28, 8.32, 3.07], [4.53, 9.13, 2.72], [9.13, 7.77, 0.76], [9.43, 5.72, 6.35], [0.11, 9.88, 4.83], [1.11, 1.34, 8.98], [10.07, 11.28, 10.57], [5.69, 4.3, 2.43], [0.09, 9.69, 7.41], [3.11, 10.99, 8.74], [4.28, 3.16, 0.55], [10.86, 8.8, 9.78], [5.79, 1.13, 11.14], [2.6, 5.87, 5.71], [11.0, 9.55, 0.95], [8.61, 5.3, 0.02], [11.02, 6.02, 10.44], [10.8, 2.95, 4.63], [5.85, 10.82, 4.41], [0.64, 1.82, 0.72], [10.43, 3.52, 10.78], [1.39, 1.35, 3.73], [4.94, 6.65, 6.89], [3.95, 1.17, 4.56], [9.19, 8.52, 5.33], [0.33, 7.3, 5.12]], "Si": [[10.4, 5.5, 7.62], [5.13, 8.18, 6.41], [5.64, 5.84, 1.98], [1.56, 6.4, 4.55], [0.62, 1.94, 5.07], [9.8, 4.96, 10.34], [3.61, 10.53, 7.32], [2.81, 7.17, 9.4], [5.35, 3.88, 8.43], [10.52, 8.11, 1.51], [0.91, 6.07, 0.17], [6.54, 0.91, 1.28], [7.66, 8.11, 4.93], [7.45, 2.7, 6.45], [3.96, 7.86, 3.56], [2.79, 2.13, 4.13], [10.65, 8.47, 4.62], [0.21, 3.3, 0.7], [8.52, 5.28, 5.12], [11.11, 10.1, 10.71], [0.27, 8.39, 8.41], [5.45, 6.45, 10.38], [2.09, 0.38, 9.79], [0.73, 10.53, 6.19], [4.47, 1.99, 10.77], [3.64, 5.72, 6.95], [4.72, 3.07, 2.1], [5.29, 0.69, 5.32], [5.96, 9.89, 3.1], [10.84, 4.25, 3.59], [7.95, 6.71, 0.47]], "Sr": [[10.01, 1.69, 8.89], [2.06, 3.26, 8.07], [10.16, 0.62, 1.66]]}}, "density": {"method": "The volume that VASP's r²SCAN+rVV10 gave after the learned potential's quench.", "known_error": "It was 4% from the measured density (root mean square) in 45 oxide glasses and dense films.", "g_per_cm3": 2.48}, "thermal_conductivity": {"method": "Calculated by the harmonic theory of Allen and Feldman, in r²SCAN+rVV10 without spin, by our plane-wave PAW DFT code. That relaxed the cell's atoms again at its volume, to 0.003 eV/Å, and found its force constants by perturbation theory, at 500 eV and Γ. They were interpolated to 4×4×4 wavevectors, with the long-ranged forces of the Born charges. A mode's diffusivity sums its couplings to the others by the heat flux, and we gave that sum's delta function a Gaussian's standard deviation of 1.5 meV, which is four spacings of the lower half of the modes. The modes have Bose–Einstein statistics, and the structure is frozen at every temperature. Anharmonicity, the long free paths of sound waves, any electrons' heat and a film's interfaces are left out.", "known_error": "It usually reads low, and it failed its check on films. For about 55 bulk oxide glasses at room temperature, it gave a median 0.8 of the measured value, and 0.65 to 1.1 for eight in ten. About a quarter of those were measured as diffusivities, which we multiplied by our own heat capacities. For 19 oxide and nitride films the median was 0.8 too, but that range was 0.5 to 1.6, and it predicted the changes between one laboratory's films no better than assuming none. In–Zn and In–Ga–Zn oxides read 0.45 to 0.75, and no oxide of Hf or Zr could be checked. Other temperatures are nearly unchecked, and the cold values can be much lower still, as Si₃N₄'s was at 100 K.", "at_300_k_w_per_m_k": 0.844, "along_x_y_and_z_at_300_k_w_per_m_k": [0.84, 0.869, 0.823], "by_temperature_w_per_m_k": {"100 K": 0.419, "150 K": 0.582, "200 K": 0.697, "250 K": 0.781, "300 K": 0.844, "400 K": 0.932, "500 K": 0.988, "600 K": 1.02}}, "dielectric_response": {"method": "Perturbation theory in r²SCAN+rVV10 by our DFT code, on a shifted 2×2×2 mesh, with the ions' part from the harmonic modes at Γ. One soft mode can dominate that part in a cell.", "known_error": "These weren't themselves checked against measurements. In 356 oxide cells both constants were a median 2% above those of a method in VASP, whose static constant erred by about 25% against measured oxides. That one was 1.6 to 1.8 times too high for five of nine films with much La or Zr, and only 0.4 to 0.6 of the four highest measured constants, those of Nb₂O₅, SrTa₂O₆, LaLuO₃ and a bismuth borate.", "electronic_dielectric_constant": 2.25, "static_dielectric_constant": 4.86, "mean_born_charges_e": {"O": -1.63, "Si": 3.19, "Sr": 2.36}}, "run_times": ["r²SCAN+rVV10 relaxation, perturbation theory with a field and Allen–Feldman sums in our DFT code (99 atoms): 402 s on 16 vCPUs (AMD EPYC)."]}